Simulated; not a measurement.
{"formula": "Li2GaGeS4", "space_group": "Pmn2_1", "property": "band gap", "method": {"name": "HSE06, without phonons or spin–orbit coupling", "program": "dft", "known_error": "In our tests HSE06 closed several narrow gaps, of up to 0.3 eV, and an optical one of 0.75 eV. A zero can also be false where the real crystal has a lower symmetry."}, "notes": ["The calculation keeps the crystal's symmetry, so it could miss a gap that needs orbitals or charges to order, or atoms to pair."], "values": {"band_gap_eV": 0.0}, "structure": {"cell": {"a": 8.086, "b": 6.724, "c": 6.09}, "sites": [["Li", "4b", 0.2484, 0.1713, 0], ["Ga", "2a", 0, 0.347, 0.494], ["Ge", "2a", 0, 0.6789, 0.0047], ["S", "2a", 0, 0.3514, 0.1154], ["S", "2a", 0, 0.666, 0.6231], ["S", "4b", 0.2333, 0.1833, 0.6006]], "relaxed_in": "r²SCAN", "starting_structure": "a calculated one from the Alexandria database"}, "ground_state": {"method": "r²SCAN", "program": "dft", "energy_above_hull_meV_per_atom": 96, "band_gap_eV": 0.0, "magnetic_order": "none"}, "run_times": {"this_property": ["HSE06 single point with band energies (16 atoms, 54 k-points, bands at 12 k-points): 37 s on 16 vCPUs (Intel Xeon)."]}}